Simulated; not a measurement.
{"formula": "Cu2VTe3", "space_group": "C2/m", "property": "magnetic ground state among collinear orders", "method": {"name": "r²SCAN", "program": "dft", "known_error": "On metals of V to Ni other than oxides and halides in our tests, it told rightly whether a magnet has a net moment or is an antiferromagnet in 82 of 96, made strong magnets' net moments 14% too large on average, and gave moments to 13 of 22 that have no magnetic order. Its competing phases and elements may have used any of our builds. Put on one zero, their energies agreed within 0.13 meV per atom in nine of ten, but about one magnetic run in fifty ended in another state."}, "notes": ["The moments are spins alone, and a site's is that within a sphere whose radius is about 0.4 of its atom's shortest bond.", "A label such as Cu1 counts that element's sites, in the structure's order.", "The values with spin–orbit coupling rest on a further run, with no atom moved and the spins started along c. All the others leave it out.", "Moments that are too large can reverse the polarisation's sign, as they do in iron.", "In our tests r²SCAN made most magnetic metals' net moments too large, a few by over half. A weak moment can be several times too large, and even a large one may not be real."], "caution": "Some of these results are doubtful; see the notes after them.", "values": {"magnetic_order": "ferromagnetic", "kind_of_order_is_decided_in_this_method": false, "net_moment_μB_per_formula_unit": 1.5, "magnetisation_T": 0.13, "site_moments_μB": {"Cu1": -0.1, "Cu2": -0.05, "V": 1.88, "Te1": -0.1, "Te2": -0.06, "Te3": -0.11}, "spin_polarisation_at_fermi_level_percent": -6, "with_spin_orbit": {"sizes_of_spin_moments_μB": {"V": 1.89}, "net_spin_moment_μB_per_formula_unit": 1.5}, "without_it_on_the_same_k_points": {"sizes_of_spin_moments_μB": {"V": 1.88}, "net_spin_moment_μB_per_formula_unit": 1.5}, "list_of_orders": [{"order": "parallel spins", "energy_meV_per_magnetic_atom": 0}, {"order": "spins opposed in none of the V–V pairs at 3.98 Å, none at 4.58 Å and all at 7.10 Å", "energy_meV_per_magnetic_atom": 1.5}, {"order": "spins opposed in half of the V–V pairs at 3.98 Å, 1/4 at 4.58 Å and all at 7.10 Å", "energy_meV_per_magnetic_atom": 9.2}, {"order": "spins opposed in none of the V–V pairs at 3.98 Å, all at 4.58 Å and all at 7.10 Å", "energy_meV_per_magnetic_atom": 11.2}, {"order": "spins opposed in all of the V–V pairs at 3.98 Å, half at 4.58 Å and none at 7.10 Å", "energy_meV_per_magnetic_atom": 41}]}, "structure": {"cell": {"a": 19.845, "b": 3.979, "c": 7.095, "beta": 96.87}, "sites": [["Cu", "4i", 0.0448, 0, 0.1544], ["Cu", "4i", 0.2856, 0, 0.576], ["V", "4i", 0.3495, 0, 0.9426], ["Te", "4i", 0.0868, 0, 0.8342], ["Te", "4i", 0.2485, 0, 0.2102], ["Te", "4i", 0.4157, 0, 0.6361]], "relaxed_in": "r²SCAN", "starting_structure": "a calculated one from the Alexandria database"}, "ground_state": {"method": "r²SCAN", "program": "dft", "energy_above_hull_meV_per_atom": 35}, "notes_on_the_results": {"notes": ["By their coarse meshes of k-points, the list's energies can be several meV off.", "The polarisation is averaged over about 0.1 eV, and is negative since it favours the minority spin.", "The magnetic order is undecided, since the lowest states are too close to rank with confidence. One of them has opposed spins and no net moment, and the values are for another.", "This is the lowest state found from 14 collinear starts. The list's distances and energies, per V, are from rougher runs with fewer k-points, on the structure relaxed from parallel spins. With the two compared states relaxed and with the full k-points, the best other state lies 1.9 meV per V higher. The list leaves out further states, from +13.4 up."]}}